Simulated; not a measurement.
{"material": "amorphous Fe₇₁Ta₂₀C₉", "nominal_atomic_percent": {"C": 9.0, "Fe": 71.0, "Ta": 20.0}, "how_its_cells_were_made": "The learned potential PET-OMat-S 1.0 cooled 4 melts of about 100 atoms (starting temperature 3500 to 3900 K) at 96 to 110 K/ps, with its pressure corrected to DFT's, to 45% of their starting temperature, and then to 300 K in a few ps. VASP, in r²SCAN at one k-point, with collinear spin from a ferromagnetic start, then relaxed each glass's atoms and volume at 0 K. So fast a quench leaves more disorder than a real glass has, and the composition may really crystallise or unmix.", "cell": "Number 4 of 4. One cell's values scatter about the glass's.", "atoms_in_the_cell": {"C": 9, "Fe": 71, "Ta": 20}, "structure": {"method": "A learned potential's quench, relaxed in r²SCAN by VASP.", "cubic_cell_side_angstrom": 10.798, "positions_angstrom": {"C": [[4.73, 5.67, 6.3], [9.97, 1.36, 10.36], [2.34, 5.26, 0.81], [9.4, 1.29, 7.49], [7.03, 5.55, 0.58], [6.0, 2.1, 2.84], [7.82, 10.79, 4.52], [7.31, 9.67, 8.62], [3.75, 2.57, 7.53]], "Fe": [[2.52, 2.24, 2.73], [1.15, 3.58, 4.17], [2.98, 5.03, 2.64], [2.2, 3.41, 6.26], [3.34, 5.21, 7.51], [3.92, 7.42, 8.81], [1.41, 8.93, 5.9], [10.44, 10.43, 6.67], [7.21, 4.36, 8.38], [6.81, 7.91, 5.66], [4.6, 0.91, 3.18], [8.12, 2.85, 6.7], [8.09, 1.41, 0.32], [9.41, 10.59, 3.03], [5.51, 7.54, 3.37], [5.11, 4.53, 1.06], [0.72, 4.54, 7.64], [7.56, 3.97, 4.63], [2.5, 9.47, 8.12], [9.59, 5.78, 8.19], [2.88, 10.14, 3.71], [3.71, 2.0, 5.04], [1.2, 0.11, 2.22], [9.13, 1.78, 4.7], [3.52, 4.89, 4.9], [4.76, 3.54, 9.22], [0.03, 9.0, 8.72], [6.1, 8.2, 9.95], [0.21, 6.02, 3.45], [1.86, 7.89, 10.17], [10.25, 7.32, 5.87], [0.07, 2.29, 6.61], [1.12, 0.9, 4.76], [5.57, 5.77, 9.87], [3.31, 0.53, 1.14], [7.62, 9.93, 1.0], [7.54, 8.96, 3.25], [6.99, 7.39, 1.33], [6.86, 5.25, 2.57], [8.48, 8.69, 10.1], [6.65, 2.03, 8.92], [2.11, 3.01, 8.77], [7.66, 2.91, 2.28], [7.89, 6.32, 9.68], [3.97, 9.37, 10.26], [5.21, 1.17, 7.01], [3.44, 10.24, 6.01], [2.36, 8.96, 1.55], [1.12, 6.79, 1.42], [3.08, 3.31, 0.47], [3.13, 5.35, 9.78], [5.04, 3.63, 3.48], [8.79, 0.11, 9.13], [9.01, 9.28, 5.14], [5.9, 5.76, 4.78], [10.26, 7.17, 10.19], [6.47, 1.79, 4.77], [1.81, 10.24, 10.44], [9.77, 3.04, 0.76], [7.87, 5.67, 6.44], [9.54, 4.03, 3.23], [1.14, 1.91, 0.31], [1.52, 6.04, 5.47], [5.96, 6.57, 7.62], [7.26, 3.76, 10.69], [0.85, 4.12, 1.84], [6.27, 10.68, 9.93], [9.37, 8.03, 1.82], [2.3, 1.09, 6.96], [10.62, 1.92, 2.7], [7.13, 0.55, 2.76]], "Ta": [[5.62, 9.98, 4.75], [3.71, 1.05, 9.24], [8.46, 6.63, 3.98], [0.35, 8.75, 3.53], [9.18, 5.51, 1.15], [1.41, 6.95, 7.87], [9.39, 3.0, 9.0], [10.28, 10.25, 0.52], [5.45, 1.95, 0.75], [5.16, 9.55, 1.77], [3.99, 6.95, 0.84], [7.65, 0.15, 6.74], [8.44, 8.2, 7.6], [0.69, 4.83, 10.2], [0.55, 0.82, 8.75], [10.03, 4.56, 5.64], [5.49, 3.68, 6.51], [2.89, 7.41, 3.53], [5.32, 9.4, 7.74], [3.9, 7.64, 6.02]]}}, "density": {"method": "The volume that VASP's r²SCAN gave after the learned potential's quench.", "known_error": "Against 31 measured amorphous metals it was 3% high on average, and its root-mean-square error in a change was 9%.", "g_per_cm3": 10.1}}